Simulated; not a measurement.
{"formula": "Sr2Bi2O5", "space_group": "Pnma", "property": "an insulator's band gap by Slater's half-occupation idea, a semilocal stand-in for GW", "method": {"name": "the DFT-1/2 method, starting from the crystal as relaxed in r²SCAN", "program": "VASP 6.6.1; Quantum ESPRESSO 7.5 for the free atoms' tabulated potentials", "run_in": "PBEsol-1/2", "in_general": "Ferreira, Marques and Teles's method (2008) adds to PBEsol the change in an atom's potential on losing half an electron, cut off to give the widest gap. It is self-consistent, without spin–orbit coupling. Quantum ESPRESSO's atomic code gives that change in the potential, and VASP the levels. Our own scripts trim the change, add it to the PAW data, choose the shells and radii, and find the band edges.", "caveats": ["Its base functional and its rule for d shells were kept here partly because the alternatives overshot measured gaps further, and this crystal may have been among those compared.", "It has also been described in Cmcm. This is the ordered structure in its subgroup Pnma."]}, "structure": {"cell": {"a": 14.389, "b": 6.184, "c": 7.671}, "sites": [["Sr", "4c", 0.0533, 0.25, 0.1233], ["Sr", "4c", 0.0661, 0.25, 0.6267], ["Bi", "4c", 0.3089, 0.25, 0.3691], ["Bi", "4c", 0.3162, 0.25, 0.8837], ["O", "4c", 0.2582, 0.25, 0.6283], ["O", "8d", 0.0863, 0.5102, 0.3674], ["O", "8d", 0.0928, 0.511, 0.8821]], "relaxed_in": "r²SCAN", "starting_structure": "a calculated one from the Materials Project"}, "values": {"band_gap_in_PBEsol-1/2_in_eV": 3.48, "excess_of_the_least_direct_gap_over_the_band_gap_in_PBEsol-1/2_in_eV": 0}, "notes_on_the_results": {"notes": ["Band gap in PBEsol-1/2, by VASP, on the structure that r²SCAN gave: 3.48 eV, direct, at Γ.", "In plain PBEsol, the valence top's projection on the atoms' orbitals is 66% O p, 15% Bi s and 13% Bi p. Bi 6s held at least a quarter of the top at a later stage, once another shell had been corrected. Half an electron was taken from each of O 2p and Bi 6s.", "The radii were scanned on a coarser k-mesh, where plain PBEsol gives a gap of 2.27 eV. Each shell was scanned with the other kept shells corrected. With O 2p's potential cut off at 1.28, 1.50 and 1.75 Å, the gap is 3.30, 3.42 and 3.34 eV, against 2.34 without it, so 1.52 Å was taken, at the peak of a curve through those. With Bi 6s's potential cut off at 1.40, 1.63 and 1.91 Å, the gap is 3.46, 3.47 and 3.46 eV, against 3.26 without it, so 1.63 Å was taken.", "With the correction, the projection is 65% O p, 17% Bi s and 12% Bi p at the valence top, and 53% Bi p and 23% O p at the conduction bottom. Spin–orbit coupling, which is left out, would lower a bottom of Bi p and narrow the gap.", "Band gap in r²SCAN itself, by our DFT code in the ground state: 2.67 eV, indirect, from Γ to a point near k = (0, 0.27, 0). Here k is in the reciprocal axes of the conventional cell."]}, "run_times": {"this_calculation": ["VASP, PBEsol-1/2 ground state and band-edge search, with the coarser runs that choose the correction (36 atoms, 18 k-points): 65 min on 16 vCPUs (AMD EPYC)."]}}